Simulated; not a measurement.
{"formula": "Rb2LiFeF6", "space_group": "Fm-3m", "property": "dielectric response", "method": {"name": "r²SCAN+U (U = 2.5 eV on Fe) finite displacements for the vibrations and the Born charges, by forces and Berry phases, and HSE06 perturbation theory for the electronic permittivity, at 0 K, in its magnetic order and averaged over that order's domains", "program": "dft", "known_error": "In our tests of this method on magnetic insulators in which HSE06 gave a value, most of them with a U, the electronic permittivity was typically 5% from the measured one (12 crystals, whose mean errors reached 10%), and the static one typically 7% (15, many measured at room temperature, whose mean errors reached 21%)."}, "notes": ["Perturbation theory here doesn't take r²SCAN with spin, so the electronic permittivity is HSE06's, on the same structure.", "The indices and the reflectance, at normal incidence, hold well below the gap and above the vibrations, and the polarisability is by Clausius and Mossotti's relation.", "Tensors have x along a and y in the plane of a and b, and a Born tensor is that of the atom at its site's listed position, with a row for each direction of the field.", "The listed frequencies are harmonic, at Γ and transverse, with each degenerate set given once. Stability away from Γ wasn't calculated.", "The remaining notes are on the crystal's structure and ground state.", "In our tests on five chlorides and bromides, the gap in r²SCAN with a U was up to 1.5 eV too narrow. We have tested no fluoride, whose gap may be several eV too narrow.", "r²SCAN+U can choose the wrong magnetic order, or give one to a crystal that really has none."], "structure": {"cell": {"a": 8.202}, "sites": [["Rb", "8c", 0.25, 0.25, 0.25], ["Li", "4a", 0, 0, 0], ["Fe", "4b", 0.5, 0.5, 0.5], ["F", "24e", 0.2614, 0, 0]], "relaxed_in": "r²SCAN+U (U = 2.5 eV on Fe)", "starting_structure": "a calculated one from the Materials Cloud three-dimensional crystals database, as copied in the data set Massive Atomic Diversity"}, "values": {"static_permittivity": 9.8, "electronic_permittivity": 2.26, "ionic_permittivity": 7.54, "refractive_index": 1.5, "principal_refractive_indices": [1.504, 1.504, 1.504], "birefringence": 0.0, "reflectance_below_the_gap": 0.04, "electronic_polarisability_Å3_per_formula_unit": 9.74, "static_permittivity_tensor": [[9.8, 0, 0], [0, 9.8, 0], [0, 0, 9.8]], "electronic_permittivity_tensor": [[2.26, 0, 0], [0, 2.26, 0], [0, 0, 2.26]], "born_charges_e": [{"site": "Rb", "mean": 1.24}, {"site": "Li", "mean": 1.31}, {"site": "Fe", "mean": 3.12}, {"site": "F", "mean": -1.15, "tensor": [[-1.6, 0, 0], [0, -0.93, 0], [0, 0, -0.93]]}], "infrared_active_frequencies_cm-1": [135, 206, 270, 447], "permittivity_that_each_adds": [2.94, 3.51, 0.76, 0.34], "other_optical_frequencies_cm-1": [108, 136, 198, 273, 320, 500], "highest_polar_longitudinal_frequency_cm-1": 512}, "ground_state": {"method": "r²SCAN+U", "program": "dft", "energy_above_hull_meV_per_atom": 0, "magnetic_order": "antiferromagnetic"}, "notes_on_the_results": {"notes": ["Of the 7.54 that the ions add to the mean permittivity, 3.51 comes from the vibration at 206 cm⁻¹ (kinetic energy 89% Li), 2.94 from that at 135 cm⁻¹ (48% Rb, 35% F and 17% Fe) and 0.76 from that at 270 cm⁻¹ (68% F and 31% Fe). The polar vibrations' mean frequency, weighted by what each adds and taken over inverse squares, is 171 cm⁻¹.", "The lowest optical vibration's kinetic energy is 99% Rb, and the highest one's 100% F.", "The structure's symmetry forbids piezoelectricity.", "For comparison, the crystal was relaxed again and calculated wholly in PBEsol, with a U of 3.5 eV on Fe. Its volume there is 0.2% smaller. Its gap on the k-mesh is then 3.02 eV. That gives a mean electronic permittivity of 2.47 and a static one of 11.4, with the lowest vibration at 101 cm⁻¹. That relaxation, and any run in PBEsol with phonons or Berry phases, count in this record's times, but not in its values."]}, "run_times": {"this_property": ["r²SCAN+U finite-difference Γ-point phonons with their ground state (20 atoms, 36 k-points, spin-polarised): 37 s on 16 vCPUs (AMD EPYC).", "r²SCAN+U single point with Berry-phase polarisation, 11 runs (20 atoms, 48 k-points, spin-polarised): 12 to 26 s each on 4 vCPUs (AMD EPYC), summing to 3.3 min.", "r²SCAN+U single point with Berry-phase polarisation, 2 runs (20 atoms, 48 k-points, spin-polarised): 9 to 10 s each on 16 vCPUs.", "HSE06 single point (20 atoms, 8 k-points, spin-polarised): 8 s on 16 vCPUs (Intel Xeon).", "HSE06 DFPT permittivity and Born charges with their ground state (20 atoms, 8 k-points, further k-points of its own for the field's response, spin-polarised): 84 s on 16 vCPUs (Intel Xeon).", "PBEsol+U single point, 2 runs (20 atoms, spin-polarised): 11 s (36 k-points) and 19 s (150 k-points) on 4 vCPUs (AMD EPYC).", "PBEsol+U relaxation (20 atoms, 36 k-points, spin-polarised, 5 steps): 18 s on 4 vCPUs (AMD EPYC).", "PBEsol+U single point with band energies, 2 runs (20 atoms, 150 k-points, spin-polarised): 9 s (bands at 23 k-points) and 18 s (bands at 65 k-points) on 16 vCPUs (AMD EPYC).", "PBEsol+U DFPT Γ-point phonons, permittivity and Born charges with their ground state (20 atoms, 36 k-points, further k-points of its own for the field's response, spin-polarised): 46 s on 16 vCPUs (AMD EPYC).", "Together these used 75 vCPU-minutes."]}}